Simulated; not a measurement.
{"formula": "Y2Rh4Ga3", "space_group": "Cmce", "property": "relaxed structure and formation energy", "method": {"name": "r²SCAN", "program": "dft", "known_error": "On alloys and other crystals with few anions or none in our tests, it missed measured formation enthalpies by 0.05 eV per atom and volumes by 1.5% on average. Its competing phases and elements may have used any of our builds. Put on one zero, their energies agreed within 0.13 meV per atom in nine of ten, but about one magnetic run in fifty ended in another state."}, "notes": ["A learned potential took the relaxation's first steps, and DFT finished it. No distortion of lower symmetry was looked for, except any that an order of spins or orbitals brings, so the crystal may be unstable against one.", "The hull is built from a list of measured and predicted phases of these elements, in the same method. Most of those were relaxed by a learned potential and then loosely by DFT, which in a few left the potential's cell as it was.", "In our tests the cohesive energies of 22 transition metals missed by 0.4 eV per atom on average, and a compound carries its elements' errors in proportion.", "The states at the Fermi level are averaged over about 0.1 eV.", "A label such as Rh1 counts that element's sites, in the structure's order.", "The formation energy is relative to hcp Y (ferromagnetic in r²SCAN, unlike the real metal; the moments lower that metal by about 40 meV per Y atom), fcc Rh and α-Ga.", "Our list of phases has no other structure of this formula, so none was compared."], "structure": {"cell": {"a": 5.591, "b": 14.865, "c": 7.346}, "sites": [["Y", "8f", 0, 0.1083, 0.4178], ["Rh", "8e", 0.25, 0.4385, 0.25], ["Rh", "8f", 0, 0.1794, 0.0213], ["Ga", "4a", 0, 0, 0], ["Ga", "8e", 0.25, 0.2718, 0.25]], "relaxed_in": "r²SCAN", "before_relaxation": {"source": "a calculated one from the Open Quantum Materials Database", "space_group": "Cmce", "cell": {"a": 5.644, "b": 14.943, "c": 7.412}, "sites": [["Y", "8f", 0, 0.1081, 0.4166], ["Rh", "8e", 0.25, 0.4396, 0.25], ["Rh", "8f", 0, 0.1791, 0.0218], ["Ga", "4a", 0, 0, 0], ["Ga", "8e", 0.25, 0.272, 0.25]]}}, "values": {"formation_energy_eV_per_atom": -0.909, "energy_above_hull_meV_per_atom": 0, "cohesive_energy_eV_per_atom": 5.19, "band_gap_eV": 0.0, "states_at_fermi_level_per_eV_per_atom": 0.33, "unenhanced_sommerfeld_coefficient_mJ_per_K2_per_mol_of_atoms": 0.77, "density_g_per_cm3": 8.69, "volume_Å3_per_atom": 16.96, "magnetic_order": "none", "dimensions_of_bonding": 3, "is_polar": false, "nearest_neighbours_Å": {"Rh–Ga": 2.48, "Y–Rh": 2.9}, "neighbours": {"Y": "8 Rh at 2.90 to 3.25 Å, 7 Ga at 3.06 to 3.47 Å and 1 Y at 3.44 Å", "Rh1": "3 Ga at 2.48 Å, 4 Rh (2 at 2.80 and 2 at 3.00 Å) and 4 Y (2 at 2.90 and 2 at 3.14 Å)", "Rh2": "5 Ga (2 at 2.54, 2 at 2.58 and 1 at 2.67 Å), 2 Rh at 3.00 Å and 4 Y (2 at 3.02, 1 at 3.10 and 1 at 3.25 Å)", "Ga1": "6 Rh (4 at 2.48 and 2 at 2.67 Å) and 6 Y (4 at 3.28 and 2 at 3.47 Å) [icosahedron]", "Ga2": "5 Rh (1 at 2.48, 2 at 2.54 and 2 at 2.58 Å), 2 Ga at 2.80 Å and 4 Y (2 at 3.06 and 2 at 3.33 Å)"}, "lowest_mixture_of_other_formulas": [{"formula": "Y3Rh6Ga5", "space_group": "Pmmn", "share_of_atoms": 0.778, "formation_energy_eV_per_atom": -0.9, "structure_is_from": "Alexandria"}, {"formula": "YRh2Ga", "space_group": "R-3m", "share_of_atoms": 0.222, "formation_energy_eV_per_atom": -0.894, "structure_is_from": "Alexandria"}], "energy_above_that_mixture_meV_per_atom": -10}, "notes_on_the_results": {"notes": ["The relaxed crystal is itself among the listed phases, one from OQMD.", "No lower state came from starting with parallel spins."]}, "run_times": {"relaxation_and_ground_state": ["The learned potential PET-MAD, first guess at the structure, which DFT may not use (18 atoms): 14 s on 4 vCPUs (AMD EPYC).", "r²SCAN single point, 2 runs (18 atoms): 11 s (120 k-points, light settings) and 19 s (36 k-points, spin-polarised) on 4 vCPUs (AMD EPYC).", "r²SCAN single point, 3 runs (18 atoms): from 9 s (120 k-points, spin-polarised, light settings) to 13 s (320 k-points) on 16 vCPUs (AMD EPYC), summing to 34 s.", "r²SCAN relaxation (18 atoms, 144 k-points, 5 steps): 18 s on 16 vCPUs (Intel Xeon).", "r²SCAN single point with band energies (18 atoms, 160 k-points, bands at 152 k-points): 17 s on 16 vCPUs (AMD EPYC).", "Together these used 21 vCPU-minutes."]}}